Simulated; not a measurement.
{"formula": "TlCoUS3", "space_group": "Cmcm", "property": "orbital make-up of the electronic states", "method": {"name": "r²SCAN, with Löwdin's projections of the states", "program": "our DFT code", "known_error": "In our tests on 61 crystals, our DFT code and VASP agreed within 0.05 eV on a centre and 1 point on a share nine times in ten, but another choice of orbitals often changes a share by 10 to 60% of itself, and typically moves a centre by 0.1 eV, or by 0.3 for an early metal's d and 0.7 for a metal's p."}, "notes": ["Our DFT code projects the states on free atoms' orbitals, made orthogonal by Löwdin's method, and our own script averages over energy, so counts and shares are approximate.", "A shell's centre is the mean energy of the middle 80% of its filled states, over all its element's atoms, and its marks are the means around their 10% and 90% points. Its count includes its share of the bonds, so a formally empty shell has one too.", "Energies are from the Fermi level, and states are counted down to −12 eV, or −17 for Tl 6s, Tl 6p, U 6d and S 3p. A shell may have gaps between its marks, so its centre is a mean and needn't be a level. Weight in a distant band can pull a mark far out, and the centre too.", "In reality the 5f states of U are much changed by spin–orbit coupling and by correlation, which are left out, so their figures are only a rough guide.", "Densities of states are of both spins, and are converged to about 5%, except beside narrow peaks and in dips. Those at the Fermi level are averaged over about 0.1 eV, so beside a steep edge they take in its tail.", "The rest of the states lies in shells that aren't named, such as most elements' outer s, or in no orbital, as between the atoms. Most metals' empty p shells aren't projected on, so their neighbours' counts and shares take in part of that weight.", "The d shell of U is wide enough to take in part of the neighbours' states, so its weight in the filled states and at the Fermi level can be too high.", "These states are calculated without spin–orbit coupling, which would split Tl 6p.", "The remaining notes are on the crystal's structure and ground state.", "A partly filled 5f shell has several states in r²SCAN, and a calculation can end in one that is up to 0.1 eV per atom above the lowest, with another gap and another ranking of the magnetic orders.", "The ground state's moments on uranium are the spins alone, without the orbital moments that spin–orbit coupling brings. The real moments on uranium, and their order, may be quite different, or they may vanish.", "r²SCAN puts the filled 5f levels of uranium too high and the empty ones too low, which can close a gap, and then makes its magnetic order unreliable.", "Without a U, r²SCAN can turn an insulating sulfide or selenide with moments into a metal, as r²SCAN did GaV₄S₈ in our tests, though most such metals had no gap in HSE06 either.", "r²SCAN can give a metal moments that are too large, or that the real one lacks, and can choose the wrong order."], "caution": "The crystal's structure or ground state is in some doubt; see the notes after the results.", "structure": {"cell": {"a": 3.913, "b": 14.18, "c": 10.363}, "sites": [["Tl", "4c", 0, 0.2612, 0.25], ["Co", "4c", 0, 0.5428, 0.25], ["U", "4a", 0, 0, 0], ["S", "4c", 0, 0.9448, 0.25], ["S", "8f", 0, 0.3748, 0.5626]], "relaxed_in": "r²SCAN", "starting_structure": "a calculated one from the Open Quantum Materials Database"}, "values": {"filled_shells": {"Tl 6s": {"electrons_per_atom": 1.9, "centre_eV": -5.49, "lower_mark_eV": -7.0, "upper_mark_eV": -2.8}, "Tl 6p": {"electrons_per_atom": 0.8, "centre_eV": null, "lower_mark_eV": null, "upper_mark_eV": -2.0}, "Co 3d": {"electrons_per_atom": 7.6, "centre_eV": -2.52, "lower_mark_eV": -4.7, "upper_mark_eV": -1.0}, "U 6d": {"electrons_per_atom": 2.5, "centre_eV": null, "lower_mark_eV": null, "upper_mark_eV": -1.6}, "U 5f": {"electrons_per_atom": 3.0, "centre_eV": -1.03, "lower_mark_eV": -3.4, "upper_mark_eV": -0.2}, "S 3p": {"electrons_per_atom": 4.5, "centre_eV": -3.85, "lower_mark_eV": -5.6, "upper_mark_eV": -2.0}}, "states_at_the_fermi_level_per_eV_per_atom": 0.26, "mean_states_per_eV_per_atom_in_ranges_from_the_fermi_level": {"−1.5 to 0 eV": 0.62, "−0.3 to 0 eV": 0.3, "0 to 0.3 eV": 0.21, "0 to 1.5 eV": 0.75}, "shares_at_the_fermi_level_percent": {"U 5f": 69, "Co 3d": 11, "S 3p": 8, "U 6d": 7, "Tl 6p": 1, "the rest": 3}, "states_at_the_fermi_level_per_eV_per_atom_of_its_element": {"Tl 6s": 0.001, "Tl 6p": 0.023, "Co 3d": 0.17, "U 6d": 0.11, "U 5f": 1.08, "S 3p": 0.044}}, "ground_state": {"method": "r²SCAN", "program": "our DFT code", "energy_above_hull_meV_per_atom": 0, "magnetic_order": "ferrimagnetic", "kind_of_order_is_decided_in_this_method": false}, "notes_on_the_results": {"notes": ["Part of Tl 6p lies far down, among the s bands, which pull its lower mark down to −13.4 eV, and can pull its centre too, which comes out at −5.47 eV, so neither is given as a value.", "Part of U 6d lies far down, among the s bands, which pull its lower mark down to −13.6 eV, and can pull its centre too, which comes out at −5.34 eV, so neither is given as a value.", "Within 1.5 eV of the Fermi level the density of states, per eV and atom and averaged over about 0.1 eV, is highest (1.89) at the upper end of that range. Within 1.5 eV of the Fermi level it is lowest (0.17) at +0.35 eV.", "The remaining notes are on the crystal's structure and ground state.", "Against the structure on which the magnetic orders were first compared, the lowest one's relaxation shifts atoms by up to 0.06 Å.", "Spin–orbit coupling takes the ground state's density of states at the Fermi level from 0.26 to 0.54 per eV per atom. So large a change may come from a sharp peak, and is then unreliable."]}, "run_times": {"this_property": ["Our DFT code, r²SCAN single point with density of states (12 atoms, 400 k-points, 2,023-point k-mesh for the density of states, spin-polarised): 3.1 min on 16 vCPUs (Intel Xeon)."]}}